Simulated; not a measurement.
{"formula": "ScGeO", "space_group": "P4/nmm", "property": "optical response and colour of a metal", "method": {"name": "r²SCAN", "program": "dft", "known_error": "In our tests on 21 metals, its reflectance near 633 nm missed the measured one by 4 percentage points in the median, but by 19 to 28 in copper, TiN and AuAl₂, and in an earlier test by 38 in VN."}, "notes": ["The spectrum is that of independent particles, without local fields or spin–orbit coupling. The free electrons' damping isn't calculated, but taken as 0.1 eV. The transitions between bands are smeared by 0.1 eV, and their lifetimes, which would smooth peaks and dips, are left out.", "The lowest plasmon is taken as the first energy at which ε₁ rises through zero with an ε₂ under 2, or under 5 if that zero is sharp. The strongest peak of energy loss can lie far higher. Over 8 eV ε₁ often grazes zero, so the plasmon can be many eV wide, and another zero could have counted. Its energy hasn't been tested against measurement."], "structure": {"origin_choice": 2, "cell": {"a": 3.71, "c": 6.811}, "sites": [["Sc", "2c", 0.25, 0.25, 0.3596], ["Ge", "2a", 0.75, 0.25, 0], ["O", "2b", 0.75, 0.25, 0.5]], "relaxed_in": "r²SCAN", "starting_structure": "a calculated one from the Alexandria database"}, "values": {"unscreened_plasma_energy_of_free_electrons_eV": 6.6, "least_unscreened_plasma_energy_over_polarisations_eV": 0.95, "polarisation_of_plasmon_and_onset": "across c", "lowest_plasmon_eV": 14.36, "interband_onset_eV": null, "reflectance_percent": {"450 nm": 60, "550 nm": 59, "633 nm": 56, "650 nm": 54}, "permittivity_at_633_nm": {"ε1": -7.5, "ε2": 19}, "dip_in_reflectance": {"wavelength_nm": 740, "reflectance_percent": 41}, "interband_ε2": {"0.5 eV": 12, "0.75 eV": 2.2, "1 eV": 0.78, "1.25 eV": 0.4, "1.5 eV": 3.2, "2 eV": 16, "3 eV": 5.1, "5 eV": 4.7}, "plasmonic_quality_−ε1/ε2_at_633_nm": 0.39, "colour_CIELAB": {"L*": 81, "a*": -1, "b*": -1, "C*": 1}, "sunlight_absorbed_by_an_opaque_piece_percent": 40, "daylight_through_a_10_nm_film_percent": 33, "width_of_hyperbolic_range_eV": 1.35, "absorption_of_a_small_sphere_in_water_um2_per_um3": {"400 to 700 nm": 12, "700 to 1350 nm": 4.0}, "mean_interband_ε2_from_800_to_2500_nm": 2.2}, "ground_state": {"method": "r²SCAN", "program": "dft", "energy_above_hull_meV_per_atom": 88, "magnetic_order": "none"}, "notes_on_the_results": {"notes": ["A reflectance is a flat surface's at normal incidence, and the colour is that of its mirror reflection in daylight. They and ε are means over polarisations. The film is free-standing, and the sunlight is AM1.5G. The sphere is far smaller than the wavelength, and a value for a range is a mean over photon energy. The dip is the lowest clear local minimum from 390 to 750 nm, and its place is only rough.", "The crystal is so anisotropic that the film is calculated from the whole tensor of ε, and not from its mean. The film's value is the daylight that passes through flat grains which are much wider than the wavelength, averaged over all their orientations, for unpolarised light that falls face on. A single crystal 10 nm thick would pass 17 to 47%, depending on its orientation. A film whose grains are far smaller than its thickness would pass 32%, by Bruggeman's effective medium. We haven't tested either model of the grains against a measured film, and grains of a size between them can give a value outside both.", "The free electrons' plasma energy is 6.60 eV (8.0 across c and 1.0 along c). The plasmon is given for light polarised across c, where the crystal conducts best. That polarisation's ε₁ first rises through zero at 1.70 eV, but with an ε₂ of 15 that is too damped to count as a plasmon. The lowest zero that is sharp, or has little loss, is the plasmon at 14.36 eV.", "Up to 8 eV, the mean ε₂ of the transitions between bands has local peaks of 21 at 1.9 eV, 7.5 at 3.6 eV and 6.5 at 5.8 eV. For light polarised across c, the ε₂ of the transitions between bands is already over 1 at 0.3 eV, the lowest energy that is looked at, so no onset is given. But it falls under 1 higher up. Counting only energies below 5 eV, it stays there longest from 1.04 eV, and that stretch ends at 1.37 eV. A clear window, in which it stays under 1 just above the plasmon, is looked for only where the plasmon lies under 5 eV.", "At 633 nm, by axis, ε is −16 + 28i across c and 10 + 0.17i along c. Depending on the polarisation, it reflects 71% across c and 27% along c, a contrast of 44 points.", "Between 0.5 and 5 eV, a small sphere of it in water absorbs with its most prominent peak at 4.36 eV, where its cross-section for each volume is 84 μm² per μm³ and ε is −1.7 + 3.3i for the polarisation that absorbs most. The sphere's plasmon needs ε₁ near −3.5 and a small ε₂.", "From 2.09 eV to 3.44 eV the crystal is hyperbolic: ε₁ is negative for one polarisation and positive for another, and in both larger in size than ε₂. The loss matters least at 2.88 eV, where ε is −8.9 + 5.8i across c and 14 + 4.9i along c. Its lower end is set by the negative ε₁, and just beyond it ε is −18 + 18i across c. Its upper end is set by the positive ε₁, and just beyond it ε is 14 + 14i along c. The next widest such range is from 0.41 to 1.51 eV."]}, "run_times": {"this_property": ["r²SCAN single point with independent-particle optics (6 atoms, 648 k-points, 39 empty bands): 10 min on 4 vCPUs (AMD EPYC)."]}}